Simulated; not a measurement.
{"formula": "Y6PdZn", "space_group": "I4/mmm", "property": "altermagnetism and spin splitting", "method": {"name": "r²SCAN", "program": "dft", "known_error": "Its classing of a given order agreed with a second analysis for all 137 antiferromagnets in our tests, so it is as sure as the calculated order and structure."}, "notes": ["The remaining notes are on the crystal's structure and ground state.", "r²SCAN can give a metal moments that are too large, or that the real one lacks, and can choose the wrong order."], "caution": "The crystal's structure or ground state is in some doubt; see the notes after the results.", "structure": {"cell": {"a": 5.046, "c": 17.623}, "sites": [["Y", "4e", 0, 0, 0.2544], ["Y", "8g", 0, 0.5, 0.0976], ["Pd", "2a", 0, 0, 0], ["Zn", "2b", 0, 0, 0.5]], "relaxed_in": "r²SCAN", "starting_structure": "a calculated one from the Alexandria database"}, "values": {"is_altermagnet": false, "largest_spin_moment_within_a_sphere_μB": 0.46}, "ground_state": {"method": "r²SCAN", "program": "dft", "energy_above_hull_meV_per_atom": 74, "magnetic_order": "antiferromagnetic"}, "notes_on_the_results": {"notes": ["In the calculated order, spins are opposed in 1/4 of the Y1–Y1 pairs at 3.57 Å and in half at 5.05 Å. An element's sites are numbered as they come in the structure. The real crystal's pattern can be another.", "It isn't an altermagnet, since a translation takes one spin's atoms to the other's, which makes the two spins' bands the same at every k-point. None of the orders that were searched is one.", "The remaining notes are on the crystal's structure and ground state.", "In its magnetic order, a distortion strains the crystal by up to 0.2% and shifts atoms by up to 0.04 Å, which is averaged out in the structure that is given."]}}